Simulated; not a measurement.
{"formula": "InGa5", "space_group": "P4/mmm", "property": "electric field gradients and quadrupole couplings", "method": {"name": "r²SCAN", "program": "dft", "known_error": "In our tests on 74 crystals, 83 quadrupole couplings of various elements lay typically 10% from the measured ones, and within 25% four times in five, though small ones can be far off."}, "notes": ["The gradients are for atoms at rest. Vzz is the tensor's principal value of largest size. A coupling is the size of eQVzz/h, for the isotope's tabulated quadrupole moment Q (Stone, IAEA, INDC(NDS)-0833, 2021). A site's number counts its element's sites in the structure's order.", "Spin–orbit coupling is left out, which can move the gradients at and beside In. In our tests it moved some heavy elements' by next to nothing, and Bi's in Bi₂Se₃ by over half."], "caution": "Some of these results are doubtful; see the notes after them.", "structure": {"cell": {"a": 3.076, "c": 12.223}, "sites": [["In", "1a", 0, 0, 0], ["Ga", "1d", 0.5, 0.5, 0.5], ["Ga", "2g", 0, 0, 0.3424], ["Ga", "2h", 0.5, 0.5, 0.1881]], "relaxed_in": "r²SCAN", "starting_structure": "a calculated one from the Alexandria database"}, "values": {"sites": {"In": {"Vzz_1e21_V_per_m2": 2.72, "asymmetry": 0.0, "isotope": "115In", "quadrupole_coupling_size_MHz": 50.7, "highest_NQR_line_MHz": 8.45}, "Ga1": {"Vzz_1e21_V_per_m2": -1.03, "asymmetry": 0.0, "Vzz_axis": "along c", "isotope": "69Ga", "quadrupole_coupling_size_MHz": 4.26, "highest_NQR_line_MHz": 2.13}, "Ga2": {"Vzz_1e21_V_per_m2": -1.16, "asymmetry": 0.0, "Vzz_axis": "along c", "isotope": "69Ga", "quadrupole_coupling_size_MHz": 4.81, "highest_NQR_line_MHz": 2.4}, "Ga3": {"Vzz_1e21_V_per_m2": -0.55, "asymmetry": 0.0, "Vzz_axis": "along c", "isotope": "69Ga", "quadrupole_coupling_size_MHz": 2.27, "highest_NQR_line_MHz": 1.14}}}, "ground_state": {"method": "r²SCAN", "program": "dft", "energy_above_hull_meV_per_atom": 135, "magnetic_order": "none"}, "notes_on_the_results": {"notes": ["At Ga1, a coarser mesh of k-points changes the gradient by 13%.", "At Ga2, a coarser mesh of k-points changes the gradient by 8%.", "By Löwdin's projections, Ga1's p orbital along the axis of Vzz holds 0.60 electrons, and the two across it 0.58 each on average; Ga2's p orbital along the axis of Vzz holds 0.61 electrons, and the two across it 0.58 each on average; Ga3's p orbital along the axis of Vzz holds 0.59 electrons, and the two across it 0.58 each on average. These counts move charge from anions to cations, so they compare only between sites with like neighbours, and to about 0.03 electron. In our tests an imbalance of under 0.2 electron followed the gradient poorly.", "At In, a coarser mesh of k-points may change the gradient by up to a quarter, or by 0.04 × 10²¹ V/m² where it is small."]}, "run_times": {"this_property": ["r²SCAN single point with electric field gradients (6 atoms, 3,528 k-points): 14 s on 16 vCPUs (Intel Xeon).", "r²SCAN single point with electric field gradients (6 atoms, 1,734 k-points): 16 s on 4 vCPUs (AMD EPYC).", "r²SCAN single point (6 atoms, 726 k-points): 30 s on 4 vCPUs (Intel Xeon).", "Together these used 6.8 vCPU-minutes."]}}